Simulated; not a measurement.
{"formula": "NaBi3O4At2", "space_group": "Amm2", "property": "spin–orbit splittings at the band edges", "method": {"name": "r²SCAN with spin–orbit coupling", "program": "dft", "known_error": "In our tests on 11 semiconductors with no atom heavier than tellurium, r²SCAN's split-off energies were typically 5% under the measured ones (in Carrier and Wei, arXiv:cond-mat/0403409), while its gaps are usually too narrow, and its spin splittings have had only one test against measurement (Sakano et al., arXiv:1205.3005)."}, "notes": ["The bands, and so the gap, were made self-consistent with spin–orbit coupling, with no atom moved.", "Coordinates of k are in the reciprocal axes of the conventional cell.", "The remaining notes are on the crystal's structure and ground state.", "Nearly all the compounds of At from which the hull is built are copies of like elements' compounds, so a missing competing phase is likelier than usual.", "Spin–orbit coupling, left out unless a result names it, is strong in At. In our r²SCAN tests it raised four astatides' formation energies by 0.2 eV per At atom, lowered KAtF₄'s by as much, and narrowed the astatides' gaps by up to 0.9 eV.", "The ground state's two gaps alone don't show whether spin–orbit coupling has inverted the bands.", "The gap in r²SCAN is typically 20 to 30% too narrow, by our tests.", "With spin–orbit coupling a gap in r²SCAN is usually too narrow, unless the bands are inverted, so it needn't be nearer the real one than the gap without."], "caution": "Some of these results are doubtful; see the notes after them.", "structure": {"cell": {"a": 5.697, "b": 5.716, "c": 13.752}, "sites": [["Na", "2a", 0, 0, 0], ["Bi", "2a", 0, 0, 0.3399], ["Bi", "2b", 0.5, 0, 0.4981], ["Bi", "2b", 0.5, 0, 0.8413], ["O", "8f", 0.2595, 0.2392, 0.4169], ["At", "2a", 0, 0, 0.6777], ["At", "2b", 0.5, 0, 0.1642]], "relaxed_in": "r²SCAN", "starting_structure": "a guess, made by putting other elements into another crystal's structure, with its cell estimated from like compounds, by learned potentials and a fit to DFT's volumes"}, "values": {"r²SCAN_gap_without_the_coupling_eV": 1.48, "r²SCAN_gap_with_the_coupling_eV": 0.68, "valence_top_at": "zone-boundary point k = (0, 0, 1)", "conduction_bottom_at": "near k = (0, 0.07, 1)", "valence_spin_splitting_meV": 0, "valence_spin_splitting_coefficient_α_eV_Å": "under 0.05", "conduction_spin_splitting_meV": 340, "conduction_spin_splitting_coefficient_α_eV_Å": 2.5}, "ground_state": {"method": "r²SCAN", "program": "dft", "energy_above_hull_meV_per_atom": 0, "magnetic_order": "none"}, "notes_on_the_results": {"notes": ["In so narrow a gap the coupling may have inverted the bands, which this calculation doesn't check.", "Without the coupling, neither edge is a threefold level that lies clear of the other bands, so no split-off energy is given.", "Spins at the valence edge: the band's two branches lie within 1 meV of each other. Near the zone-boundary point k = (0, 0, 1) they have no splitting that is linear in k, or one with a coefficient under 0.05 eV Å. The fit gives about 0.044, which is too small to be resolved here.", "Spins at the conduction edge: the band's two branches lie 340 meV apart. The edge lies 0.072 Å⁻¹ from the zone-boundary point k = (0, 0, 1), where time reversal makes them meet, and 90 meV lower than the band there. Near that point they part by 2αk, with a linear coefficient α of 2.54 eV Å across [0 0 1] and next to nothing along it. The spins circle round the point at right angles to k, in Rashba's pattern. Their component along any one axis makes up at most 53% of their squared length, with each direction of k weighted by its splitting squared. Rashba's pattern makes up 100% of the spins' squared length, with the same weights."]}, "run_times": {"this_property": ["r²SCAN+SOC single point with band energies (10 atoms, 48 k-points, with a search for the band edges over many further k-points): 5.5 min on 16 vCPUs (Intel Xeon)."]}}